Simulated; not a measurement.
{"series": "The ions of Mo(CO)4X, in the gas", "what_changes": "the ligand X", "about": "These values are gathered from the members' own records, and the series may have further members that aren't given here. A pair of members is compared in the methods that have both. The methods disagree on it if two put it in opposite orders, each by more than any stated margin, and it's otherwise too close to tell if one is within that margin. Signs are counted likewise. A percentage is null where the mean size is within the margin. Agreement between methods doesn't show that they're right.", "quantities": [{"quantity": "the vertical ionisation energy, in eV", "methods_and_checks": ["Single points in PySCF, in a triple-zeta basis with diffuse functions (quadruple zeta for CCSD(T)), on ωB97X-D3(BJ) structures, with a shared spin–orbit shift and, unless the value is vertical, zero-point energy. A member may never have been made. The check that follows covers only the members that are marked as within it. On 24 measured vertical ionisation energies of transition metals' compounds (d⁰ and d¹⁰ halides and oxides, metallocenes and two carbonyls), ωB97M-V is off by a mean of 0.22 eV (2.3%), which passes the limit of 5% that was set beforehand, as do its trends."], "members": [{"member": "MoH(CO)4 (X = H)", "note": "In ωB97M-V, MoH(CO)4⁺ at the neutral's structure is a mixture of spins (⟨S²⟩ is 0.23, against 0.00 for a pure singlet), and no energy is corrected for that.", "ωB97M-V": 7.78, "PBE0-D3(BJ)": 8.08, "r²SCAN-D4": 8.19, "B2GP-PLYP-D3(BJ)": 8.08, "CCSD(T)": 7.92}, {"member": "MoCl(CO)4 (X = Cl)", "ωB97M-V": 8.36, "PBE0-D3(BJ)": 8.49, "r²SCAN-D4": 8.51, "B2GP-PLYP-D3(BJ)": 8.56}, {"member": "MoBr(CO)4 (X = Br)", "ωB97M-V": 8.32, "PBE0-D3(BJ)": 8.41, "r²SCAN-D4": 8.43, "B2GP-PLYP-D3(BJ)": 8.47}], "agreement": {"margin": 0.05, "all methods": {"on_each_member's_sign": {"agree": 3, "disagree": 0}, "on_each_pair's_order": {"agree": 2, "disagree": 0, "too_close_to_tell": 1}}, "PBE0-D3(BJ) against ωB97M-V": {"on_each_member's_sign": {"agree": 3, "disagree": 0}, "on_each_pair's_order": {"agree": 2, "disagree": 0, "too_close_to_tell": 1}, "mean_difference": 0.173, "mean_absolute_difference_as_percent_of_the_mean_size": 2.1, "mean_absolute_difference_in_changes_between_members_as_percent_of_their_mean_size": 36.2}, "r²SCAN-D4 against ωB97M-V": {"on_each_member's_sign": {"agree": 3, "disagree": 0}, "on_each_pair's_order": {"agree": 2, "disagree": 0, "too_close_to_tell": 1}, "mean_difference": 0.223, "mean_absolute_difference_as_percent_of_the_mean_size": 2.7, "mean_absolute_difference_in_changes_between_members_as_percent_of_their_mean_size": 51.7}, "B2GP-PLYP-D3(BJ) against ωB97M-V": {"on_each_member's_sign": {"agree": 3, "disagree": 0}, "on_each_pair's_order": {"agree": 2, "disagree": 0, "too_close_to_tell": 1}, "mean_difference": 0.217, "mean_absolute_difference_as_percent_of_the_mean_size": 2.7, "mean_absolute_difference_in_changes_between_members_as_percent_of_their_mean_size": 25.9}}}, {"quantity": "the adiabatic ionisation energy, in eV", "methods_and_checks": ["Single points in PySCF, in a triple-zeta basis with diffuse functions (quadruple zeta for CCSD(T)), on ωB97X-D3(BJ) structures, with a shared spin–orbit shift and, unless the value is vertical, zero-point energy. A member may never have been made. Each ion has the lowest form that any start reached. Other isomers weren't searched for, and may lie lower. The check that follows covers only the members that are marked as within it. On 23 measured adiabatic ionisation energies of transition metals' compounds (small oxides, carbonyls, Cp compounds and three monofluorides), ωB97M-V is off by a mean of 0.22 eV (2.9%), which passes the limit of 5% that was set beforehand, as do its trends."], "members": [{"member": "MoH(CO)4 (X = H)", "ωB97M-V": 7.12, "PBE0-D3(BJ)": 7.34, "r²SCAN-D4": 7.48, "B2GP-PLYP-D3(BJ)": 7.32, "CCSD(T)": 7.22}, {"member": "MoCl(CO)4 (X = Cl)", "note": "The methods disagree on the spin of MoCl(CO)4⁺: the triplet is lower in ωB97M-V, by up to 0.02 eV. The relaxed MoCl(CO)4⁺ is taken as the singlet in every method.", "ωB97M-V": 7.94, "PBE0-D3(BJ)": 8.01, "r²SCAN-D4": 8.07, "B2GP-PLYP-D3(BJ)": 8.0}, {"member": "MoBr(CO)4 (X = Br)", "note": "The triplet of MoBr(CO)4⁺ lies too close to its singlet to be sure of its spin.", "ωB97M-V": 7.91, "PBE0-D3(BJ)": 7.97, "r²SCAN-D4": 8.03, "B2GP-PLYP-D3(BJ)": 7.94}], "agreement": {"margin": 0.05, "all methods": {"on_each_member's_sign": {"agree": 3, "disagree": 0}, "on_each_pair's_order": {"agree": 2, "disagree": 0, "too_close_to_tell": 1}}, "PBE0-D3(BJ) against ωB97M-V": {"on_each_member's_sign": {"agree": 3, "disagree": 0}, "on_each_pair's_order": {"agree": 2, "disagree": 0, "too_close_to_tell": 1}, "mean_difference": 0.117, "mean_absolute_difference_as_percent_of_the_mean_size": 1.5, "mean_absolute_difference_in_changes_between_members_as_percent_of_their_mean_size": 19.5}, "r²SCAN-D4 against ωB97M-V": {"on_each_member's_sign": {"agree": 3, "disagree": 0}, "on_each_pair's_order": {"agree": 2, "disagree": 0, "too_close_to_tell": 1}, "mean_difference": 0.203, "mean_absolute_difference_as_percent_of_the_mean_size": 2.7, "mean_absolute_difference_in_changes_between_members_as_percent_of_their_mean_size": 29.3}, "B2GP-PLYP-D3(BJ) against ωB97M-V": {"on_each_member's_sign": {"agree": 3, "disagree": 0}, "on_each_pair's_order": {"agree": 2, "disagree": 0, "too_close_to_tell": 1}, "mean_difference": 0.0967, "mean_absolute_difference_as_percent_of_the_mean_size": 1.3, "mean_absolute_difference_in_changes_between_members_as_percent_of_their_mean_size": 20.7}}}, {"quantity": "the adiabatic electron affinity, in eV", "methods_and_checks": ["Single points in PySCF, in a triple-zeta basis with diffuse functions (quadruple zeta for CCSD(T)), on ωB97X-D3(BJ) structures, with a shared spin–orbit shift and, unless the value is vertical, zero-point energy. A member may never have been made. Each ion has the lowest form that any start reached. Other isomers weren't searched for, and may lie lower. The check that follows covers only the members that are marked as within it. On 36 measured adiabatic electron affinities of transition metals' compounds (mostly oxides and carbonyls, with only two halides), ωB97M-V is off by a mean of 0.20 eV (9.8%), which passes the limit of 12% that was set beforehand, as do its trends."], "members": [{"member": "MoH(CO)4 (X = H)", "ωB97M-V": 2.79, "PBE0-D3(BJ)": 2.94, "r²SCAN-D4": 3.06, "B2GP-PLYP-D3(BJ)": 3.16, "CCSD(T)": 3.03}, {"member": "MoCl(CO)4 (X = Cl)", "ωB97M-V": 3.23, "PBE0-D3(BJ)": 3.5, "r²SCAN-D4": 3.59, "B2GP-PLYP-D3(BJ)": 3.71}, {"member": "MoBr(CO)4 (X = Br)", "ωB97M-V": 3.3, "PBE0-D3(BJ)": 3.54, "r²SCAN-D4": 3.62, "B2GP-PLYP-D3(BJ)": 3.75}], "agreement": {"margin": 0.05, "all methods": {"on_each_member's_sign": {"agree": 3, "disagree": 0}, "on_each_pair's_order": {"agree": 2, "disagree": 0, "too_close_to_tell": 1}}, "PBE0-D3(BJ) against ωB97M-V": {"on_each_member's_sign": {"agree": 3, "disagree": 0}, "on_each_pair's_order": {"agree": 2, "disagree": 0, "too_close_to_tell": 1}, "mean_difference": 0.22, "mean_absolute_difference_as_percent_of_the_mean_size": 7.1, "mean_absolute_difference_in_changes_between_members_as_percent_of_their_mean_size": 23.5}, "r²SCAN-D4 against ωB97M-V": {"on_each_member's_sign": {"agree": 3, "disagree": 0}, "on_each_pair's_order": {"agree": 2, "disagree": 0, "too_close_to_tell": 1}, "mean_difference": 0.317, "mean_absolute_difference_as_percent_of_the_mean_size": 10.2, "mean_absolute_difference_in_changes_between_members_as_percent_of_their_mean_size": 17.6}, "B2GP-PLYP-D3(BJ) against ωB97M-V": {"on_each_member's_sign": {"agree": 3, "disagree": 0}, "on_each_pair's_order": {"agree": 2, "disagree": 0, "too_close_to_tell": 1}, "mean_difference": 0.433, "mean_absolute_difference_as_percent_of_the_mean_size": 13.9, "mean_absolute_difference_in_changes_between_members_as_percent_of_their_mean_size": 21.6}}}, {"quantity": "the peak of the total cross section for ionisation by electrons, in Å²", "methods_and_checks": ["The binary-encounter-Bethe (BEB) model, on PySCF's Hartree–Fock orbitals with its threshold moved to DFT's ionisation energy, or on G₀W₀'s levels from ωB97X-D3(BJ). Both have core potentials beyond Ne. On 1 measured peak cross section of a transition metal's compound, BEB on Hartree–Fock's levels is off by 0.30 Å² (2.0%), but that is too few to judge."], "members": [{"member": "MoH(CO)4 (X = H)", "BEB on Hartree–Fock's levels": 15.9, "BEB on G₀W₀'s levels": 18.7}, {"member": "MoCl(CO)4 (X = Cl)", "BEB on Hartree–Fock's levels": 17.5, "BEB on G₀W₀'s levels": 20.9}, {"member": "MoBr(CO)4 (X = Br)", "BEB on Hartree–Fock's levels": 18.3, "BEB on G₀W₀'s levels": 21.7}], "agreement": {"BEB on G₀W₀'s levels against BEB on Hartree–Fock's levels": {"on_each_member's_sign": {"agree": 3, "disagree": 0}, "on_each_pair's_order": {"agree": 3, "disagree": 0}, "mean_difference": 3.2, "mean_absolute_difference_as_percent_of_the_mean_size": 18.6, "mean_absolute_difference_in_changes_between_members_as_percent_of_their_mean_size": 25.0}}}, {"quantity": "the mean static electronic polarisability, in Å³", "methods_and_checks": ["ωB97M-V without its VV10 term, in PySCF, with all electrons in x2c-TZVPPall and diffuse functions. The polarisability is the electronic part alone, from the dipole in small static fields. The check that follows covers only the members that are marked as within it. On 16 measured polarisabilities (of hydrides, halides, three metallocenes and OsO4), ωB97M-V is off by a mean of 0.31 Å³ (3.6%), which passes the limit of 6% that was set beforehand, as do its trends."], "members": [{"member": "MoH(CO)4 (X = H)", "ωB97M-V": 17.0}, {"member": "MoCl(CO)4 (X = Cl)", "ωB97M-V": 18.5}, {"member": "MoBr(CO)4 (X = Br)", "ωB97M-V": 19.9}]}]}